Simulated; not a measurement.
{"material": "amorphous SiO₂/largely crystalline HfO₂ with an oxide layer of 75% Gd and 25% Sr", "family": "dipole layers between amorphous silica and largely crystalline hafnia", "design": {"dopant": "Sr", "codopant": "Gd", "share": 75}, "added_cations_1e14_per_cm2": {"Gd": 5.44, "Sr": 1.81}, "method": "Learned potentials made this structure. NEP89 quenched the two films, and PET-MAD relaxed them, and then, with every mass set to 25 u, melted the middle of the stack at 5000 K, held it at 3200 K for 4.5 ps, cooled it to 1400 K in 9 ps and then to 100 K, and relaxed it. r²SCAN in VASP at 420 eV (PAW, Γ point, dipole correction) then relaxed it for up to 12 steps, towards 0.12 eV/Å. Atoms tagged 0 stayed where the potentials put them, and those tagged 2 moved as one body. A threshold shift is the vacuum step of a blank, which is the same stack with a layer of HfO₂, less this stack's. The learned potential is poor for open 4f shells, so it melted Y in place of Gd, and only the DFT relaxation tells the two apart. There Gd is trivalent, with its 4f electrons held in the core, so their levels are left out of the gap. Our DFT code has no PAW file of Eu, Gd or Yb with 4f in the core, so VASP calculated these cells. The undoped ones are our DFT code's.", "check_against_measurements": "This method missed its check: for six elements, differences between mean shifts were 0.32 V off, where 0.25 was allowed and predicting no change gives 0.44. That supports a large change's direction, and not its size. The other quantities are unchecked. Measured with Gd alone, in other stacks: about −0.35 V from a cap of unknown dose, though +0.11 V without the gate's silicon overlayer (Caraveo-Frescas et al., Applied Physics Letters, 2012). Measured with Sr alone, in other stacks: the most negative of five caps of unknown dose (Kirsch et al., Applied Physics Letters, 2008), whose shifts were 0.25 to 0.6 V in size (Sivasubramani et al., VLSI Symposium 2007).", "limits": "There is no silicon channel, gate metal or fixed charge, and the layer was put at the interface by hand. The potentials have no explicit long-range electrostatics. PET-MAD's energies favour large dipoles more than r²SCAN's do, so it probably exaggerates differences between layers. The slab's free faces can set its gap. The melt's height is fixed by an assumed volume for each oxide, which the added thickness mostly repeats.", "note": "This is one small glass. Its step scatters from glass to glass by 0.6 to 1.2 V, depending on the layer, so only the mean of many is a prediction. A state's shares are of its weight inside VASP's PAW spheres, and another division would give other shares.", "zero_of_the_shifts": "The blank only adds HfO₂ to HfO₂, which should shift nothing, yet its vacuum step lies 0.26 ± 0.05 V from that of the stack with no layer, for an unknown cause. So the zero of these shifts is unsure by about that much, and those from the blank were mostly more negative than the measured ones.", "threshold_shift_of_all_cells_V": {"mean": -0.618, "standard_error": 0.074, "cells": 128, "mean_from_the_stack_with_no_layer": -0.353}, "r2SCAN": {"vacuum_step_hafnia_less_silica_eV": -1.285, "slab_gap_eV": 3.67, "highest_filled_state_shares": {"O": 0.88, "Si": 0.0, "Hf": 0.01, "Gd": 0.09, "Sr": 0.01}, "lowest_empty_state_shares": {"O": 0.14, "Si": 0.0, "Hf": 0.81, "Gd": 0.04, "Sr": 0.0}, "threshold_shift_V": -0.338, "largest_force_left_eV_per_angstrom": 0.313, "dopants": {"Gd": {"effective_coordination_number": 5.65, "oxygen_bond_angstrom": 2.312, "share_of_its_oxygens_on_Si": 0.59, "share_of_its_oxygens_on_Hf": 0.47}, "Sr": {"effective_coordination_number": 5.27, "oxygen_bond_angstrom": 2.49, "share_of_its_oxygens_on_Si": 0.7, "share_of_its_oxygens_on_Hf": 0.4}}, "Si_O_Si_bridges": 41, "oxygens_on_one_Si": 15, "O_O_bonds": 0}, "structure_from_the_learned_potentials": {"cell_angstrom": [10.5, 10.5, 29.0], "elements": "O Si O Si O O O Si Si Si Si O O O O O O O Si O O O O O O O O Si Si O O O Si Si Si Si O O O O O Si O Si Si O O Si O O O Si Si Si O O Si O O O O O O O O O O Si Si O O Si O O O O Hf O Hf O Hf O O O O O O O Hf O O O O Hf O Hf Hf Hf Hf Hf O O O O O O O O Hf Hf O O O O O O O O Hf Hf O O Hf O Hf O O Hf O Hf O Hf O O Hf O Hf O Hf Hf O Hf O O O O Gd O Gd Gd Sr Gd O O O O O O Gd O O Sr Gd", "tags": "1110001101110111100011001101110100101100111100011110000000010000010000011221121111111212211212212211222212111121112221121222222221121121221211221111111111111111111", "positions_angstrom": [[8.667, 4.37, 11.774], [1.959, 3.38, 14.349], [6.689, 0.124, 12.441], [8.991, 2.382, 6.469], [5.299, 9.043, 7.368], [9.316, 6.219, 5.383], [3.42, 8.133, 14.145], [9.393, 7.874, 14.073], [4.609, 7.704, 7.951], [1.03, 1.954, 11.742], [5.103, 0.559, 12.481], [1.873, 7.243, 10.221], [9.418, 9.768, 7.73], [4.099, 9.775, 12.211], [7.149, 5.361, 9.92], [3.504, 6.289, 12.038], [3.946, 5.412, 9.784], [3.86, 3.095, 8.256], [1.38, 1.75, 6.828], [6.755, 5.609, 5.375], [2.036, 2.641, 12.889], [4.423, 7.779, 9.59], [10.026, 8.776, 5.382], [5.055, 3.831, 6.116], [7.083, 2.719, 10.129], [8.736, 0.724, 10.002], [8.08, 2.36, 7.823], [3.417, 6.839, 10.517], [10.124, 4.758, 11.111], [0.475, 5.967, 11.873], [10.437, 7.407, 7.58], [8.812, 9.415, 14.226], [5.292, 5.45, 6.049], [2.692, 6.386, 6.4], [2.873, 1.49, 9.515], [8.342, 5.941, 9.008], [6.115, 4.235, 12.112], [9.761, 5.456, 9.688], [0.071, 2.704, 6.741], [8.96, 0.892, 5.764], [2.019, 1.022, 10.822], [2.861, 9.329, 13.162], [0.348, 3.315, 11.097], [0.6, 7.682, 11.294], [9.948, 10.167, 6.232], [8.339, 5.241, 7.568], [8.464, 3.611, 5.55], [7.645, 1.499, 9.152], [9.636, 7.989, 12.354], [1.633, 8.532, 12.353], [2.708, 3.309, 10.071], [4.161, 2.634, 6.734], [5.199, 0.071, 7.883], [8.218, 5.172, 5.949], [0.951, 0.298, 6.23], [2.693, 2.35, 6.062], [10.4, 7.28, 5.95], [2.547, 5.174, 7.493], [3.906, 0.121, 8.861], [10.266, 8.581, 10.085], [8.208, 7.57, 8.849], [5.4, 6.366, 7.416], [3.919, 6.022, 5.366], [6.625, 0.3, 8.59], [1.715, 1.569, 8.391], [10.478, 0.966, 12.418], [4.995, 1.237, 6.757], [9.597, 8.398, 8.58], [3.162, 4.442, 8.821], [3.12, 7.67, 7.294], [1.366, 6.71, 5.548], [7.206, 4.105, 10.978], [2.951, 6.348, 19.228], [1.774, 9.702, 23.63], [1.775, 6.204, 23.634], [5.366, 4.663, 17.884], [3.727, 0.913, 15.734], [1.772, 2.702, 23.631], [6.366, 9.789, 17.824], [0.106, 6.202, 19.94], [4.078, 0.823, 19.537], [4.803, 2.754, 16.136], [0.389, 8.094, 17.891], [5.368, 6.181, 20.062], [7.199, 0.978, 17.02], [4.179, 4.454, 21.621], [4.706, 0.673, 17.65], [9.429, 4.46, 21.62], [2.925, 7.953, 23.206], [5.52, 9.754, 19.846], [0.357, 0.908, 17.356], [9.432, 7.952, 21.621], [0.12, 9.596, 19.929], [2.922, 0.953, 23.203], [6.7, 0.955, 21.817], [4.165, 8.018, 16.014], [0.339, 9.702, 22.101], [5.59, 6.204, 22.105], [4.198, 7.861, 19.586], [9.463, 7.922, 19.384], [9.426, 0.959, 21.618], [1.454, 4.454, 21.816], [9.465, 9.706, 23.569], [9.463, 2.707, 23.571], [10.412, 4.337, 17.707], [9.467, 6.204, 23.576], [2.122, 2.318, 15.591], [5.258, 6.242, 15.71], [1.318, 9.896, 18.329], [9.253, 4.467, 19.446], [6.704, 4.456, 21.815], [2.732, 6.353, 16.169], [0.23, 2.956, 19.871], [2.881, 9.611, 16.628], [4.175, 0.954, 21.621], [7.026, 6.204, 23.634], [4.216, 9.705, 23.578], [2.296, 1.331, 18.93], [6.624, 2.916, 17.449], [8.171, 0.955, 23.202], [2.94, 9.439, 19.476], [4.216, 6.202, 23.574], [8.175, 7.953, 23.205], [1.459, 7.954, 21.815], [2.922, 4.452, 23.205], [7.023, 2.706, 23.632], [6.706, 7.953, 21.817], [5.586, 2.705, 22.104], [7.025, 9.703, 23.631], [1.044, 2.662, 18.096], [7.471, 4.247, 16.322], [5.587, 9.703, 22.106], [5.183, 7.946, 17.858], [8.419, 6.183, 18.645], [0.336, 2.704, 22.102], [4.933, 2.692, 19.823], [8.173, 4.455, 23.204], [1.45, 0.953, 21.814], [4.109, 4.667, 16.25], [0.338, 6.205, 22.105], [7.992, 8.761, 18.25], [4.172, 4.622, 19.494], [4.181, 7.96, 21.624], [4.213, 2.704, 23.573], [8.385, 6.8, 14.79], [5.81, 9.296, 15.874], [8.842, 10.157, 11.8], [0.752, 4.413, 14.464], [7.25, 6.391, 16.745], [7.181, 0.389, 14.742], [0.126, 0.476, 14.924], [4.042, 3.904, 11.95], [2.732, 4.074, 17.918], [7.761, 3.278, 19.013], [3.321, 4.333, 14.244], [4.613, 1.801, 11.598], [2.446, 0.043, 14.137], [4.977, 0.912, 14.142], [1.272, 6.073, 17.853], [0.368, 7.634, 14.67], [8.64, 1.811, 14.522], [8.749, 4.137, 14.311], [1.95, 6.413, 13.887]]}, "structure_after_r2SCAN": {"cell_angstrom": [10.5, 10.5, 29.0], "elements": "O Si O Si O O O Si Si Si Si O O O O O O O Si O O O O O O O O Si Si O O O Si Si Si Si O O O O O Si O Si Si O O Si O O O Si Si Si O O Si O O O O O O O O O O Si Si O O Si O O O O Hf O Hf O Hf O O O O O O O Hf O O O O Hf O Hf Hf Hf Hf Hf O O O O O O O O Hf Hf O O O O O O O O Hf Hf O O Hf O Hf O O Hf O Hf O Hf O O Hf O Hf O Hf Hf O Hf O O O O Gd O Gd Gd Sr Gd O O O O O O Gd O O Sr Gd", "tags": "1110001101110111100011001101110100101100111100011110000000010000010000011221121111111212211212212211222212111121112221121222222221121121221211221111111111111111111", "positions_angstrom": [[8.584, 4.407, 11.742], [1.762, 3.384, 14.197], [6.488, 0.264, 12.009], [8.991, 2.382, 6.469], [5.299, 9.043, 7.368], [9.316, 6.219, 5.383], [3.346, 8.206, 13.854], [9.202, 7.866, 13.923], [4.609, 7.704, 7.951], [0.85, 1.876, 11.622], [4.9, 0.673, 11.99], [1.836, 7.179, 10.126], [9.418, 9.768, 7.73], [3.94, 9.842, 11.884], [7.122, 5.366, 9.897], [3.436, 6.275, 11.944], [4.05, 5.443, 9.691], [3.86, 3.095, 8.256], [1.38, 1.75, 6.828], [6.755, 5.609, 5.375], [1.841, 2.635, 12.75], [4.406, 7.825, 9.583], [10.026, 8.776, 5.382], [5.055, 3.831, 6.116], [7.071, 2.705, 10.103], [8.797, 0.759, 9.905], [8.08, 2.36, 7.823], [3.402, 6.818, 10.418], [10.058, 4.704, 11.06], [0.45, 5.904, 11.797], [10.437, 7.407, 7.58], [8.52, 9.387, 13.995], [5.292, 5.45, 6.049], [2.692, 6.386, 6.4], [2.949, 1.393, 9.558], [8.342, 5.941, 9.008], [6.006, 4.121, 12.04], [9.754, 5.466, 9.664], [0.071, 2.704, 6.741], [8.96, 0.892, 5.764], [1.855, 0.992, 10.725], [2.759, 9.392, 12.894], [0.13, 3.206, 10.991], [0.55, 7.615, 11.182], [9.948, 10.167, 6.232], [8.339, 5.241, 7.568], [8.464, 3.611, 5.55], [7.643, 1.504, 9.123], [9.53, 7.86, 12.234], [1.502, 8.546, 12.212], [2.491, 3.575, 10.037], [4.161, 2.634, 6.734], [5.199, 0.071, 7.883], [8.218, 5.172, 5.949], [0.951, 0.298, 6.23], [2.693, 2.35, 6.062], [10.4, 7.28, 5.95], [2.547, 5.174, 7.493], [3.906, 0.121, 8.861], [10.258, 8.59, 10.055], [8.208, 7.57, 8.849], [5.4, 6.366, 7.416], [3.919, 6.022, 5.366], [6.625, 0.3, 8.59], [1.715, 1.569, 8.391], [10.356, 0.83, 12.308], [4.995, 1.237, 6.757], [9.597, 8.398, 8.58], [3.162, 4.442, 8.821], [3.12, 7.67, 7.294], [1.366, 6.71, 5.548], [7.142, 4.095, 10.933], [2.806, 6.582, 18.783], [1.604, 9.888, 23.249], [1.605, 6.39, 23.253], [5.176, 4.855, 17.581], [3.715, 0.967, 15.378], [1.603, 2.887, 23.249], [6.152, 9.987, 17.506], [-0.047, 6.383, 19.583], [3.845, 0.999, 19.206], [4.64, 2.862, 15.811], [0.158, 8.307, 17.571], [5.165, 6.372, 19.696], [6.992, 1.139, 16.707], [4.009, 4.64, 21.239], [4.524, 0.882, 17.372], [9.259, 4.646, 21.238], [2.755, 8.139, 22.824], [5.353, 9.941, 19.476], [0.12, 1.039, 17.091], [9.263, 8.138, 21.24], [-0.072, 9.759, 19.609], [2.752, 1.138, 22.822], [6.53, 1.141, 21.436], [3.906, 8.156, 15.742], [0.169, 9.888, 21.72], [5.42, 6.39, 21.724], [4.055, 8.049, 19.213], [9.266, 8.103, 19.047], [9.256, 1.144, 21.237], [1.284, 4.64, 21.435], [9.296, 9.892, 23.188], [9.294, 2.892, 23.189], [10.177, 4.438, 17.346], [9.297, 6.39, 23.195], [1.96, 2.323, 15.426], [5.028, 6.394, 15.402], [1.138, 10.072, 18.033], [9.084, 4.596, 19.113], [6.534, 4.641, 21.433], [2.576, 6.505, 15.881], [0.085, 3.142, 19.511], [2.615, 9.699, 16.391], [4.005, 1.139, 21.239], [6.856, 6.389, 23.252], [4.046, 9.891, 23.197], [2.085, 1.502, 18.602], [6.341, 2.998, 17.312], [8.001, 1.14, 22.821], [2.781, 9.624, 19.176], [4.046, 6.387, 23.192], [8.006, 8.139, 22.823], [1.289, 8.139, 21.433], [2.752, 4.637, 22.823], [6.853, 2.892, 23.25], [6.536, 8.138, 21.435], [5.416, 2.891, 21.723], [6.855, 9.888, 23.25], [0.851, 2.793, 17.704], [7.193, 4.262, 16.12], [5.417, 9.889, 21.724], [5.082, 8.145, 17.461], [8.262, 6.336, 18.393], [0.166, 2.89, 21.72], [4.783, 2.88, 19.399], [8.004, 4.64, 22.823], [1.28, 1.139, 21.432], [3.946, 4.787, 15.954], [0.168, 6.391, 21.723], [7.762, 8.931, 17.931], [3.94, 4.822, 19.144], [4.011, 8.145, 21.242], [4.043, 2.889, 23.192], [8.214, 6.775, 14.618], [5.225, 9.82, 15.489], [8.728, 10.034, 11.603], [0.587, 4.447, 14.357], [6.989, 6.43, 16.55], [6.982, 0.614, 14.34], [0.015, 0.304, 14.739], [3.887, 3.96, 11.829], [2.553, 4.235, 17.572], [7.594, 3.388, 18.775], [3.104, 4.37, 14.052], [4.291, 1.738, 10.841], [2.394, 0.101, 13.889], [4.741, 1.328, 13.536], [1.006, 6.245, 17.471], [0.177, 7.747, 14.584], [8.621, 1.824, 14.268], [8.622, 4.174, 14.239], [1.801, 6.476, 13.728]]}, "run_times": ["melt and quench of 2 cells with the learned potential PET-MAD, 64 runs (163 atoms): 2,127 to 6,183 s each on 4 vCPUs (AMD EPYC, Intel Xeon).", "r²SCAN relaxation in VASP, 128 runs (163 atoms): 764 to 6,133 s each on 16 vCPUs (AMD EPYC, Intel Xeon).", "HSE06 single point in VASP, 4 runs (163 atoms): 1,410 to 1,821 s each on 16 vCPUs (AMD EPYC, Intel Xeon)."]}